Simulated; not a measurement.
{"formula": "Ho2SiO4Se", "space_group": "Pbcm", "property": "elastic stiffness", "method": {"name": "r²SCAN, from the stresses under strains of about 1% with the atoms relaxed, at 0 K", "program": "our DFT code", "known_error": "In our tests of r²SCAN on semiconductors and insulators without moments, the bulk modulus was typically 6% from the measured one (167 crystals), and the shear modulus 4%, mostly too high (57)."}, "notes": ["The constants are the independent ones, in Voigt's notation, with x along a and y in the plane of a and b.", "The first three moduli are a polycrystal's, as Hill's means of Reuss's and Voigt's bounds, and they give the sound speeds and the Debye temperature. The hydrostatic bulk modulus is a single crystal's, in the limit of zero pressure. The minimum conductivity is Cahill's estimate of what vibrations alone would carry in the same solid fully disordered, at high temperature, and isn't the crystal's.", "An elastically stable crystal can still have unstable vibrations.", "With 4f held in the core, any softening from those electrons' order or their response to a strain is left out. In our tests on 19 such crystals of trivalent lanthanides, eight of them elements, the bulk modulus was typically 4% from the measured one.", "The remaining notes are on the crystal's structure and ground state.", "Ho is calculated as trivalent, with its 4f electrons held in the core, so their moment and levels are left out. Its PAW file is pslibrary's, regenerated with an added f projector that was set by agreement with VASP.", "The gap in r²SCAN is usually too narrow, but the 4f levels that are left out, above all Pr's and Tb's, can really lie inside a wide gap, and make the real one narrower still."], "structure": {"cell": {"a": 5.971, "b": 6.891, "c": 10.724}, "sites": [["Ho", "4c", 0.1079, 0.25, 0], ["Ho", "4d", 0.3684, 0.5283, 0.25], ["Si", "4c", 0.6125, 0.25, 0], ["O", "8e", 0.2236, 0.5682, 0.0319], ["O", "8e", 0.4451, 0.2407, 0.6208], ["Se", "4d", 0.0756, 0.8731, 0.25]], "relaxed_in": "r²SCAN", "starting_structure": "a calculated one from the Materials Project"}, "values": {"bulk_modulus_GPa": 123, "shear_modulus_GPa": 70.3, "young_modulus_GPa": 177, "poisson_ratio": 0.26, "elastically_stable": true, "elastic_constants_GPa": {"C11": 219, "C12": 83.2, "C13": 59.7, "C22": 244, "C23": 69.2, "C33": 227, "C44": 64.4, "C55": 56.7, "C66": 74.6}, "density_g_per_cm3": 7.54, "hydrostatic_bulk_modulus_GPa": 123, "bulk_modulus_bounds_GPa": [123, 124], "shear_modulus_bounds_GPa": [69.6, 71.0], "universal_anisotropy_index": 0.11, "bulk_over_shear_modulus": 1.76, "young_moduli_along_x_y_z_GPa": [184, 202, 201], "linear_compressibilities_along_x_y_z_per_TPa": [2.91, 2.27, 2.95], "longitudinal_sound_speed_km_per_s": 5.37, "transverse_sound_speed_km_per_s": 3.05, "mean_sound_speed_km_per_s": 3.39, "debye_temperature_K": 421, "minimum_lattice_thermal_conductivity_W_per_m_K": 1.1}, "measured": ["Measured on Ho2SiO4Se (orthorhombic): density 7.399 g/cm³ (calculated from lattice parameters, X-ray)."], "ground_state": {"method": "r²SCAN", "program": "our DFT code", "energy_above_hull_meV_per_atom": 0, "magnetic_order_without_4f_moments": "none"}, "run_times": {"this_property": ["Our DFT code, r²SCAN relaxation in a fixed cell for the elastic constants, 7 runs (32 atoms, 48 k-points): from 13 s (2 steps) to 41 s (5 steps) on 16 vCPUs (AMD EPYC), summing to 3.6 min."]}}